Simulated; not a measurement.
{"formula": "NbV2B", "space_group": "Cmcm", "property": "Bader charges", "method": {"name": "r²SCAN, with Bader's analysis of the density", "program": "our DFT code", "known_error": "In our tests on over 100 crystals, our DFT code's and VASP's mean charges of an element differed by 0.01 e in the median, and by about 0.3 e at most, in perchlorates, where our DFT code's match a calculation with all the electrons."}, "notes": ["A Bader charge is not an oxidation state: in a salt it's usually smaller, and in an alloy it also counts how the atoms share the space.", "Our own script averages the atoms' charges, and gives any maximum of the density on a bond between two like atoms of a non-metal or metalloid to those atoms.", "Electrons between the atoms, as in an electride, count as an atom's unless the density has a maximum there."], "values": {"mean_charges_e": {"Nb": 0.59, "V": 0.56, "B": -1.71}, "mean_basin_volumes_Å3": {"Nb": 15.5, "V": 11.3, "B": 12.0}}, "structure": {"cell": {"a": 3.183, "b": 8.94, "c": 7.033}, "sites": [["Nb", "4c", 0, 0.048, 0.25], ["V", "8f", 0, 0.3475, 0.0548], ["B", "4c", 0, 0.7613, 0.25]], "relaxed_in": "r²SCAN", "starting_structure": "a calculated one from the Alexandria database"}, "ground_state": {"method": "r²SCAN", "program": "our DFT code", "energy_above_hull_meV_per_atom": 63, "magnetic_order": "none"}, "run_times": {"this_property": ["Our DFT code, r²SCAN single point with Bader charges (8 atoms, 864 k-points): 37 s on 4 vCPUs (AMD EPYC)."]}}